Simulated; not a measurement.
{"material": "amorphous Ti₈₁Ta₁₉ oxide", "family": "optical oxide films and glasses", "design": {"base": "Ti", "second": "Ta", "second_percent": 19, "third": null, "third_percent": 0, "fourth": null, "fourth_percent": 0}, "nominal_atomic_percent": {"O": 67.69, "Ta": 6.14, "Ti": 26.17}, "method": "One cell of this glass, which learned potentials quenched from the melt and DFT then relaxed. One cell's values scatter about the glass's. Springs kept the hot anions from pairing. So fast a quench leaves more disorder than a real glass has, and the composition may really crystallise or unmix. VASP then calculated the cells in r²SCAN+rVV10 at one k-point, without spin. A cell counts as relaxed if no force is over 0.15 eV/Å. A learned potential proposes how the ions follow a strain or a field, and directions in which it slides are pinned. That can leave one cell's modulus a fifth too high. The moduli are Voigt's averages, an upper bound. Neighbours are counted within 1.32 times the cation's usual distance to its three nearest anions, and their means are over the cations. The mean bond length averages each kind of bond's median. The formation energy is from the elements' crystals and molecules, whose runs had their own cutoff and k-meshes, with no correction. The electrons' responses are plain r²SCAN's. The spectrum is of independent electrons on a finer mesh, with the empty bands raised by HSE06's shift. Tauc's line is fitted where α is 30,000 to 200,000 per cm, and no gap is given where it ends well below the cells' lowest transitions. The index is at 633 nm, from ε∞ in a finite field, with that spectrum's dispersion.", "check_against_measurements": {"summary": "Against measurements on dense films and bulk glasses of oxides and oxynitrides, this method's mean error, and its root-mean-square error in a change, were: density 1% low and 5% (45 cases); Young's modulus 18% low and 21% (29 cases); index 1% high and 3% (34 cases); dielectric constant κ 3% low and 37% (76 cases); Tauc gap 13% low and 23% (31 cases, and 1 with no value). Over amorphous materials of all sorts, they were 1% high and 2% for 50 bond lengths, and 1% high and 13% for 53 coordination numbers. No formation energy or thermal conductivity was compared.", "properties": {"density": {"bar": "met", "least_change_taken_as_resolved": "12%"}, "Young's modulus": {"bar": "missed, with an error in a change of 21% (23% among films), against a bar of 11% and 64% for predicting no change", "least_change_taken_as_resolved": "26%"}, "refractive index": {"bar": "missed, with an error in a change of 4.1% among films, against a bar of 3.5% and 19% for predicting no change", "least_change_taken_as_resolved": "7%"}, "dielectric constant κ": {"bar": "missed, with an error in a change of 37% (45% among films), against a bar of 15% and 90% for predicting no change", "least_change_taken_as_resolved": "57%"}, "Tauc gap": {"bar": "missed, with an error in a change of 23%, against a bar of 9% and 39% for predicting no change", "least_change_taken_as_resolved": "26%"}, "mean bond length": {"bar": "missed, with an error in a change of 2.7% among films, against a bar of 2% and 22% for predicting no change", "least_change_taken_as_resolved": "4%"}, "mean coordination number": {"bar": "missed, with an error in a change of 13% (15% among films), against a bar of 10% and 69% for predicting no change", "least_change_taken_as_resolved": "17%"}}}, "atoms_in_the_cell": {"O": 67, "Ta": 6, "Ti": 26}, "density_g_per_cm3": 5.089, "youngs_modulus_gpa": 131.432, "mean_coordination": 5.969, "mean_bond_length_angstrom": 1.97, "formation_energy_ev_per_atom": -3.25, "static_dielectric_constant": 31.616, "refractive_index": 2.439, "tauc_gap_ev": 3.963, "bulk_modulus_gpa": 113.255, "shear_modulus_gpa": 50.296, "electronic_dielectric_constant": 5.597, "hse06_gap_between_levels_at_gamma_ev": 3.919, "failures": [], "structure_from_the_learned_potential": {"cubic_cell_side_angstrom": 10.389, "positions_angstrom": {"O": [[5.493, 7.971, 1.093], [3.986, 6.181, 5.594], [4.192, 9.263, 9.419], [3.996, 6.74, 9.333], [7.052, 3.502, 0.45], [2.368, 0.15, 5.98], [5.863, 6.873, 3.756], [0.583, 5.85, 0.024], [5.377, 4.17, 4.003], [1.418, 5.427, 7.176], [9.476, 9.544, 3.228], [6.813, 9.267, 9.877], [3.871, 4.455, 7.583], [4.079, 8.683, 5.026], [9.35, 4.122, 1.226], [6.246, 4.329, 8.158], [0.448, 7.611, 2.181], [2.907, 7.877, 7.284], [8.498, 9.301, 8.033], [6.722, 5.699, 5.82], [7.567, 1.252, 4.997], [6.452, 2.217, 2.432], [8.58, 3.492, 6.652], [8.681, 6.954, 0.341], [6.773, 9.695, 2.856], [10.23, 0.879, 8.35], [2.504, 1.464, 10.36], [6.629, 8.952, 5.373], [4.787, 0.829, 0.693], [7.477, 0.674, 0.773], [1.331, 10.172, 1.532], [4.885, 2.778, 9.52], [9.264, 1.798, 10.245], [10.366, 1.092, 5.061], [6.4, 6.133, 9.719], [9.805, 9.669, 0.045], [2.178, 1.241, 3.548], [0.042, 3.77, 4.353], [7.046, 5.579, 2.026], [9.075, 8.782, 5.435], [4.794, 4.798, 0.933], [3.667, 9.775, 2.464], [7.821, 3.698, 4.164], [7.69, 1.683, 8.343], [1.545, 9.135, 3.834], [8.712, 4.426, 9.001], [8.936, 6.517, 3.992], [2.781, 2.033, 7.821], [4.786, 1.065, 4.409], [8.748, 6.545, 7.366], [9.131, 1.81, 2.997], [3.438, 6.943, 2.477], [2.051, 8.049, 0.351], [2.703, 4.412, 9.766], [2.838, 3.82, 5.125], [0.563, 2.833, 7.01], [2.051, 10.201, 8.662], [0.713, 7.887, 6.028], [0.755, 2.01, 1.551], [0.497, 7.959, 8.723], [1.362, 6.314, 4.367], [5.739, 7.709, 7.492], [3.788, 2.688, 2.116], [1.799, 4.497, 2.184], [0.664, 3.203, 9.401], [5.126, 0.796, 7.893], [5.635, 2.885, 6.155]], "Ta": [[10.338, 7.931, 4.19], [4.708, 4.984, 9.364], [10.376, 7.699, 0.262], [0.365, 0.688, 3.116], [2.058, 3.849, 8.053], [7.342, 5.513, 3.925]], "Ti": [[8.052, 5.152, 0.32], [7.759, 5.022, 7.335], [2.572, 8.382, 8.94], [8.312, 0.083, 9.444], [9.213, 2.59, 4.967], [1.588, 4.529, 3.947], [3.379, 10.253, 4.484], [2.973, 1.099, 1.766], [3.828, 0.717, 9.167], [7.777, 9.871, 4.404], [6.017, 2.348, 7.923], [9.456, 2.736, 8.344], [1.365, 1.027, 7.126], [0.858, 4.251, 0.666], [6.051, 9.832, 1.236], [2.358, 8.368, 2.175], [5.423, 7.632, 5.617], [6.078, 2.305, 4.319], [0.644, 0.891, 10.347], [8.199, 2.337, 1.401], [9.575, 8.107, 7.271], [2.199, 6.687, 6.153], [5.681, 7.843, 9.245], [5.243, 2.828, 1.093], [5.155, 6.491, 2.031], [4.485, 4.392, 5.595]]}}, "structure_relaxed_by_dft": {"cubic_cell_side_angstrom": 10.354, "positions_angstrom": {"O": [[5.457, 7.913, 1.086], [3.981, 6.133, 5.587], [4.194, 9.253, 9.388], [3.982, 6.723, 9.289], [7.031, 3.451, 0.437], [2.417, 0.112, 5.997], [5.858, 6.852, 3.744], [0.557, 5.782, 0.031], [5.402, 4.173, 3.993], [1.43, 5.45, 7.082], [9.452, 9.548, 3.255], [6.798, 9.215, 9.863], [3.827, 4.396, 7.528], [4.008, 8.567, 4.951], [9.298, 4.088, 1.249], [6.166, 4.309, 8.137], [0.439, 7.605, 2.173], [2.93, 7.909, 7.252], [8.467, 9.267, 8.008], [6.723, 5.709, 5.816], [7.599, 1.254, 5.013], [6.462, 2.204, 2.447], [8.457, 3.493, 6.667], [8.632, 6.947, 0.363], [6.759, 9.629, 2.853], [10.197, 0.882, 8.281], [2.511, 1.512, 10.323], [6.527, 8.998, 5.39], [4.784, 0.839, 0.688], [7.456, 0.671, 0.792], [1.339, 10.154, 1.52], [4.843, 2.734, 9.472], [9.266, 1.757, 10.227], [0.071, 1.093, 5.124], [6.414, 6.093, 9.676], [9.802, 9.611, 0.018], [2.213, 1.243, 3.552], [0.068, 3.805, 4.348], [7.02, 5.527, 2.025], [8.979, 8.709, 5.422], [4.784, 4.773, 0.914], [3.681, 9.736, 2.43], [7.837, 3.671, 4.191], [7.652, 1.654, 8.36], [1.544, 9.142, 3.812], [8.65, 4.401, 8.997], [8.929, 6.477, 3.966], [2.657, 2.036, 7.732], [4.827, 1.021, 4.392], [8.75, 6.519, 7.379], [9.157, 1.817, 3.027], [3.416, 6.892, 2.494], [2.067, 8.01, 0.364], [2.687, 4.388, 9.694], [2.825, 3.766, 5.042], [0.438, 2.878, 6.918], [2.017, 10.177, 8.689], [0.713, 7.936, 5.998], [0.792, 2.025, 1.534], [0.523, 7.905, 8.687], [1.378, 6.353, 4.332], [5.739, 7.663, 7.467], [3.812, 2.691, 2.13], [1.807, 4.494, 2.153], [0.634, 3.204, 9.338], [5.062, 0.807, 7.802], [5.612, 2.874, 6.125]], "Ta": [[10.284, 7.917, 4.168], [4.635, 4.947, 9.315], [0.015, 7.621, 0.252], [0.405, 0.691, 3.11], [1.993, 3.848, 7.984], [7.325, 5.481, 3.933]], "Ti": [[7.967, 5.186, 0.328], [7.693, 5.046, 7.367], [2.573, 8.37, 8.922], [8.293, 0.062, 9.443], [9.253, 2.639, 5.043], [1.608, 4.573, 3.906], [3.391, 10.207, 4.488], [2.992, 1.121, 1.756], [3.776, 0.735, 9.099], [7.733, 9.84, 4.419], [5.994, 2.33, 7.89], [9.367, 2.729, 8.333], [1.246, 1.045, 6.955], [0.796, 4.156, 0.694], [6.02, 9.784, 1.25], [2.367, 8.343, 2.183], [5.404, 7.599, 5.585], [6.111, 2.287, 4.329], [0.674, 0.855, 10.273], [8.191, 2.332, 1.43], [9.552, 8.089, 7.253], [2.221, 6.744, 6.107], [5.673, 7.817, 9.215], [5.262, 2.797, 1.075], [5.119, 6.436, 2.026], [4.446, 4.35, 5.561]]}}, "run_times": ["melt and quench on the learned potential PET-MAD-S 1.6 (with VASP's single points, to correct its pressure), 6 runs (99 atoms): 4,064 to 7,987 s each on 4 vCPUs (AMD EPYC, Intel Xeon).", "r²SCAN+rVV10 relaxation in VASP, 6 runs (99 atoms): 562 to 6,571 s each on 16 vCPUs (AMD EPYC, Intel Xeon).", "r²SCAN response to a field in VASP, 4 runs (99 atoms): 1,022 to 2,225 s each on 16 vCPUs (AMD EPYC, Intel Xeon).", "r²SCAN+rVV10 force constants in VASP, 4 runs (99 atoms): 730 to 1,206 s each on 16 vCPUs (AMD EPYC).", "r²SCAN+rVV10 elastic constants in VASP, 6 runs (99 atoms): 985 to 3,644 s each on 16 vCPUs (AMD EPYC).", "HSE06 levels in VASP, 4 runs (99 atoms): 293 to 501 s each on 16 vCPUs (AMD EPYC).", "r²SCAN optical spectrum in VASP, 4 runs (99 atoms): 686 to 1,109 s each on 16 vCPUs (AMD EPYC)."]}